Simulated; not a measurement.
{"formula": "BaCaMgAs2", "space_group": "Cmc2_1", "property": "Pockels effect", "method": {"name": "r²SCAN perturbation theory for χ⁽²⁾, the Raman tensors and the Born charges, and r²SCAN+rVV10 finite displacements for the vibrations at Γ, in a clamped cell at 0 K and at low optical frequency", "program": "The DFT code, with our own scripts for combining those by Veithen, Gonze and Ghosez's formula", "known_error": "In our tests on three crystals whose gaps in r²SCAN are under 1.5 eV, CdSe's r was 0.9 times the measured one, GaAs's 1.4 times, and CuCl's had the wrong sign."}, "notes": ["r is in Voigt's notation, with x, y and z along a, b and c. Symmetry gives the entries that aren't listed, and all change sign in the inverted crystal.", "Each largest value is over all polarisations of the light and directions of the field. The field's sense, which isn't given, is the one that makes r positive, and its parts' signs follow that.", "A field E changes the refractive index n by −n³rE/2."], "caution": "The crystal's structure or ground state is in some doubt; see the notes after the results.", "structure": {"cell": {"a": 4.451, "b": 17.702, "c": 7.095}, "sites": [["Ba", "4a", 0, 0.1983, 0], ["Ca", "4a", 0, 0.0257, 0.2939], ["Mg", "4a", 0, 0.4071, 0.127], ["As", "4a", 0, 0.1631, 0.5312], ["As", "4a", 0, 0.4455, 0.5034]], "relaxed_in": "r²SCAN+rVV10", "starting_structure": "a calculated one from the Open Quantum Materials Database"}, "values": {"largest_r_pm_per_V": 3.65, "largest_n3r_pm_per_V": 82.4, "largest_n3r_over_the_permittivity_along_the_field_pm_per_V": 4.65, "of_the_largest_r": {"light_polarised": "along c", "field": "along c", "electrons_part_pm_per_V": 2.05, "ions_part_pm_per_V": 1.6, "clamped_permittivity_along_the_field": 17.7, "vibrations_that_give_most": [{"frequency_cm-1": 178, "part_pm_per_V": 1.35, "kinetic_energy": "69% on Ca and 29% on As"}, {"frequency_cm-1": 65, "part_pm_per_V": -0.52, "kinetic_energy": "62% on Ba and 26% on As"}, {"frequency_cm-1": 210, "part_pm_per_V": 0.44, "kinetic_energy": "78% on Mg and 14% on As"}]}, "r_pm_per_V": {"r33": 3.65, "r23": -1.03, "r42": -1.01, "r13": -0.52, "r51": 0.24}, "electrons_parts_pm_per_V": {"r33": 2.05, "r23": -0.16, "r42": -0.17, "r13": 0.49, "r51": 0.49}, "ions_parts_pm_per_V": {"r33": 1.6, "r23": -0.87, "r42": -0.85, "r13": -1.01, "r51": -0.25}, "refractive_indices_for_light_polarised": {"along a": 2.844, "along b": 2.861, "along c": 2.827}}, "ground_state": {"method": "r²SCAN+rVV10", "program": "dft", "energy_above_hull_meV_per_atom": 0, "magnetic_order": "none"}, "notes_on_the_results": {"notes": ["The electrons' response keeps r²SCAN's own gap, which is about 1.0 eV on its k-mesh, though a mesh can miss the band edges. The cell is clamped, as above its acoustic resonances, so the part that a piezoelectric strain adds is left out.", "The product n³r is largest for about the same light and field as r.", "The ratio of n³r to the clamped permittivity along the field is largest for about the same light and field as r.", "The remaining notes are on the crystal's structure and ground state.", "At its size, the gap in r²SCAN+rVV10 is typically 20 to 40% too narrow, by our tests, and can be under half the real one."]}, "run_times": {"this_property": ["r²SCAN DFPT Raman tensors and χ⁽²⁾ with their ground state (10 atoms, 36 k-points, 288-point k-mesh for the density and further k-points of its own for the field's response): 7.8 min on 16 vCPUs (AMD EPYC).", "r²SCAN+rVV10 finite-difference Γ-point phonons with their ground state (10 atoms, 120 k-points): 94 s on 16 vCPUs (AMD EPYC).", "r²SCAN DFPT permittivity and Born charges with their ground state (10 atoms, 120 k-points, further k-points of its own for the field's response): 36 s on 16 vCPUs (AMD EPYC).", "Together these used 2.7 vCPU-hours."]}}